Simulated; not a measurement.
{"formula": "AgInO2", "space_group": "R-3m", "property": "orbital make-up of the electronic states", "method": {"name": "r²SCAN, with Löwdin's projections of the states", "program": "our DFT code", "known_error": "In our tests on 61 crystals, our DFT code and VASP agreed within 0.05 eV on a centre and 1 point on a share nine times in ten, but another choice of orbitals often changes a share by 10 to 60% of itself, and typically moves a centre by 0.1 eV, or by 0.3 for an early metal's d and 0.7 for a metal's p."}, "notes": ["Our DFT code projects the states on free atoms' orbitals, made orthogonal by Löwdin's method, and our own script averages over energy, so counts and shares are approximate.", "A shell's centre is the mean energy of the middle 80% of its filled states, over all its element's atoms, and its marks are the means around their 10% and 90% points. Its count includes its share of the bonds, so a formally empty shell has one too.", "What a shell has below the lowest energy that is counted, as in the 2s bands of N, O and F, is left out, so its count can be short.", "Energies are from the valence-band top, and states are counted down to −12 eV, or −17 for In 5s. A shell may have gaps between its marks, so its centre is a mean and needn't be a level. Weight in a distant band can pull a mark far out, and the centre too.", "The shares of the highest filled and the lowest empty state are means over any states that are degenerate with them. Those within 0.3 eV can differ, since a flatter band nearby can outweigh that state.", "These states are calculated without spin–orbit coupling, which would split In 5p.", "The remaining notes are on the crystal's structure and ground state.", "r²SCAN puts Cu's and Ag's filled d levels too high, so such a compound's gap is typically 0.8 to 1.5 eV too narrow, and can close."], "caution": "Some of these results are doubtful; see the notes after them.", "values": {"filled_shells": {"Ag 4d": {"electrons_per_atom": 9.7, "centre_eV": -2.75, "lower_mark_eV": -4.3, "upper_mark_eV": -1.1}, "In 5s": {"electrons_per_atom": 0.5, "centre_eV": -5.53, "lower_mark_eV": -6.1, "upper_mark_eV": -3.1}, "In 5p": {"electrons_per_atom": 0.7, "centre_eV": -3.8, "lower_mark_eV": -5.5, "upper_mark_eV": -1.8}, "O 2p": {"electrons_per_atom": 5.0, "centre_eV": -3.14, "lower_mark_eV": -5.6, "upper_mark_eV": -1.1}}, "shares_within_0.3_eV_of_the_valence_band_top_percent": {"Ag 4d": 50, "O 2p": 36, "the rest": 13}, "shares_within_0.3_eV_of_the_conduction_band_bottom_percent": {"In 5s": 25, "Ag 4d": 19, "O 2p": 5, "In 5p": 1, "the rest": 49}, "shares_of_the_highest_filled_state_percent": {"Ag 4d": 49, "O 2p": 38, "the rest": 13}, "shares_of_the_lowest_empty_state_percent": {"In 5s": 28, "Ag 4d": 20, "O 2p": 1, "the rest": 52}}, "structure": {"cell": {"a": 3.284, "c": 18.951}, "sites": [["Ag", "3a", 0, 0, 0], ["In", "3b", 0, 0, 0.5], ["O", "6c", 0, 0, 0.11]], "relaxed_in": "r²SCAN", "starting_structure": "a measured one from the Crystallography Open Database"}, "ground_state": {"method": "r²SCAN", "program": "our DFT code", "energy_above_hull_meV_per_atom": 0, "magnetic_order": "none"}, "notes_on_the_results": {"notes": ["The rest of the states lies in shells that aren't named, such as most elements' outer s, or in no orbital, as between the atoms. At the conduction-band bottom it is so large that the named shells are a poor description. Most metals' empty p shells aren't projected on, so their neighbours' counts and shares take in part of that weight."]}, "run_times": {"this_property": ["Our DFT code, r²SCAN single point with density of states (4 atoms, 10×10×10 k-mesh, 20×20×20 k-mesh for the density of states): 18 s on 4 vCPUs (AMD EPYC)."]}}